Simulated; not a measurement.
{"formula": "CrW2Te2Se4", "space_group": "Pc", "property": "lattice thermal conductivity", "of": {"temperature_K": 300}, "method": {"name": "the phonons' Boltzmann equation with three-phonon, four-phonon and isotope scattering but none by electrons or spins, and wave-like tunnelling between branches, on forces from r²SCAN+rVV10", "program": "The DFT code, phono3py 4.13 and FourPhonon 1.3, with our own scripts for the force constants", "known_error": "In our test of r²SCAN+rVV10 near 300 K on 14 crystals of layers or chains, and none of molecules, it was typically a factor of 1.4 from the measured value, and mostly too high. None of those was a metal or a magnet, or held hydrogen."}, "notes": ["The conductivity is a mean over directions, for the perfect lattice as it is at 0 K, whether or not that survives to this temperature.", "The force constants were fitted to the forces in 70 randomly displaced supercells, without the long-range forces of Born charges, which need a gap.", "Across weak bonds the value is the least sure: in three layered crystals, other random supercells moved it by 11 to 24%, and the ratio of the best direction to the worst by up to 37%.", "The forces are those of the antiferromagnetic state that was calculated, at 0 K. Heat that the spins carry is left out, and so is their scattering of phonons. That scattering would lower the lattice's part, above all where the spins are disordered.", "The strongest bonds set the cubic forces' share, which says little of a loosely held atom.", "The carriers' medians are weighted by the heat that each mode carries, and that of the free path needn't be the product of the other two. These medians follow whichever modes still carry the heat, so more scattering can raise them.", "The carriers' speed along a direction is only its part that way, and the figures that name no direction are of the mean.", "Branches are counted from the lowest at each wavevector.", "The phonons' mesh has 405 wavevectors, and a listed mode's share of the heat is that of all its equivalent wavevectors together. The modes nearest Γ also stand for the longer waves that the mesh misses, so their shares, and those of the lowest frequencies, depend on the mesh.", "Tunnelling between branches is in the conductivity, and is left out of the shares of the heat and of the medians.", "The grains' walls are taken to scatter every phonon. The values by axis within one grain include tunnelling.", "The crystal is taken as perfectly ordered, and any mixing of its elements on one kind of site, as in a solid solution, would usually lower the conductivity, and greatly if their masses differ widely.", "An element's sites are numbered in the order in which the structure lists them.", "The heat capacity and the diffusivity too are the vibrations' alone.", "The supercells' electrons are smeared by 0.2 eV, which weakens any anomaly that comes from the Fermi surface.", "Wavevectors q are in the reciprocal axes of the conventional cell.", "The values leave out spin–orbit coupling.", "The remaining notes are on the crystal's structure and ground state.", "r²SCAN+rVV10 can give a metal moments that are too large, or that the real one lacks, and can choose the wrong order."], "caution": "Some of these results are doubtful; see the notes after them.", "structure": {"cell": {"a": 20.538, "b": 3.372, "c": 5.809, "beta": 95.51}, "sites": [["Cr", "2a", 0, 0.2426, 0], ["W", "2a", 0.3397, 0.25, 0.4461], ["W", "2a", 0.6586, 0.25, 0.2216], ["Te", "2a", 0.0905, 0.2504, 0.3654], ["Te", "2a", 0.9096, 0.2502, 0.3039], ["Se", "2a", 0.2593, 0.25, 0.0852], ["Se", "2a", 0.4201, 0.25, 0.1397], ["Se", "2a", 0.5782, 0.25, 0.528], ["Se", "2a", 0.739, 0.2499, 0.5825]], "relaxed_in": "r²SCAN+rVV10", "starting_structure": "a calculated one from the Alexandria database"}, "values": {"conductivity_W_per_m_K": 22, "conductivity_by_axis_W_per_m_K": {"a": 1.2, "b": 32, "c": 32}, "principal_conductivities_W_per_m_K": [0.87, 32, 32], "isotopically_pure_conductivity_W_per_m_K": 23, "conductivity_in_100_nm_grains_W_per_m_K": 10, "conductivity_by_axis_within_one_100_nm_grain_W_per_m_K": {"a": 0.49, "b": 15, "c": 15}, "frequency_below_which_heat_is_carried_in_100_nm_grains_cm-1": {"50%": 73, "90%": 114}, "percent_of_heat_by_the_lowest_three_branches_in_100_nm_grains": 20, "lattice_thermal_diffusivity_mm2_per_s": 12, "isochoric_heat_capacity_MJ_per_m3_K": 1.75, "heat_carriers": {"median_free_path_nm": 110, "median_speed_km_per_s": 2.4, "median_lifetime_ps": 41, "percent_of_heat_capacity_that_carries_half_the_heat": 3.8}, "heat_carriers_along_the_best_direction": {"median_speed_km_per_s": 2.1, "median_lifetime_ps": 40, "percent_of_heat_capacity_that_carries_half_the_heat": 2.4}, "heat_carriers_along_the_worst_direction": {"median_speed_km_per_s": 1.1, "median_lifetime_ps": 100, "percent_of_heat_capacity_that_carries_half_the_heat": 0.1}, "frequency_below_which_heat_is_carried_cm-1": {"50%": 63, "90%": 103}, "percent_of_heat_by_frequency_cm-1": {"0 to 40": 20, "40 to 60": 22, "60 to 80": 27, "80 to 100": 18, "100 to 120": 8, "over 120": 4}, "percent_of_heat_by_branch": {"1": 6, "2": 6, "3": 8, "4": 8, "5": 10, "6": 10, "7 to 54": 54}, "modes_that_carry_the_most_heat": [{"branch": 6, "at": "q = (1/3, 1/15, 0)", "equivalent_wavevectors": 4, "frequency_cm-1": 27, "speed_km_per_s": 3.2, "lifetime_ps": 100, "percent_of_heat": 0.9}, {"branch": 7, "at": "q = (1/3, 1/15, 0)", "equivalent_wavevectors": 4, "frequency_cm-1": 31, "speed_km_per_s": 3.6, "lifetime_ps": 95, "percent_of_heat": 0.8}, {"branch": 8, "at": "q = (0, 2/15, 1/9)", "equivalent_wavevectors": 4, "frequency_cm-1": 63, "speed_km_per_s": 3.8, "lifetime_ps": 74, "percent_of_heat": 0.7}, {"branch": 8, "at": "q = (1/3, 2/15, −1/9)", "equivalent_wavevectors": 4, "frequency_cm-1": 63, "speed_km_per_s": 3.8, "lifetime_ps": 73, "percent_of_heat": 0.7}, {"branch": 8, "at": "q = (1/3, 2/15, 1/9)", "equivalent_wavevectors": 4, "frequency_cm-1": 63, "speed_km_per_s": 3.8, "lifetime_ps": 74, "percent_of_heat": 0.7}, {"branch": 8, "at": "q = (1/3, 1/15, 1/9)", "equivalent_wavevectors": 4, "frequency_cm-1": 41, "speed_km_per_s": 4.0, "lifetime_ps": 48, "percent_of_heat": 0.6}, {"branch": 8, "at": "q = (1/3, 2/15, 0)", "equivalent_wavevectors": 4, "frequency_cm-1": 57, "speed_km_per_s": 3.8, "lifetime_ps": 57, "percent_of_heat": 0.6}, {"branch": 8, "at": "q = (1/3, 1/15, 0)", "equivalent_wavevectors": 4, "frequency_cm-1": 34, "speed_km_per_s": 3.1, "lifetime_ps": 94, "percent_of_heat": 0.6}], "heat_capacity_weighted_anharmonic_linewidth_percent_of_frequency": 0.59, "cubic_forces_at_classical_thermal_displacements_percent_of_harmonic": 14, "four_phonon_percent_of_heat_carrying_phonons_scattering": 5, "tunnelling_percent_of_conductivity": 1}, "ground_state": {"method": "r²SCAN+rVV10", "program": "dft", "energy_above_hull_meV_per_atom": 82, "magnetic_order": "antiferromagnetic"}, "notes_on_the_results": {"notes": ["The direction of the lowest principal value lies along the normal to b and c.", "In r²SCAN+rVV10 the crystal has no gap, or one of under 0.1 eV. Heat that electrons carry, which is most of a good metal's, is left out, and so is their scattering of phonons. In our test, InAs, InSb and black phosphorus, whose calculated gaps are under 0.1 eV, came within 13% of their measured conductivities. Cu, TiC and θ-TaN came within 15% of the lattice's part in published calculations that have that scattering, but W was 4 times as high. Al was about 2 to 3.5 times as high as published even without it. TiN, HfN, TaC and NbC, which were checked for their high values, were 4 to 9 times as high as published lattice parts.", "The conductivity would be 7% higher without four-phonon scattering, and 14% lower in the relaxation-time approximation.", "Our own correction for the longest sound waves, which phono3py's mesh samples poorly, gives 3% of the conductivity.", "By the fitted force constants, the lowest optical mode at Γ is 16 cm⁻¹, moving the atoms mostly along c, with 50% of its kinetic energy on Te (25% on Te1 and 25% on Te2), 21% on W (21% on W2), 18% on Se and 10% on Cr; and the lowest mode of the waves that double the cell, at q = (1/2, 0, 0), is 8 cm⁻¹, moving the atoms mostly along c, with 49% of its kinetic energy on W (30% on W1 and 19% on W2) and 42% on Se (13% on Se1 and 13% on Se2). Under 40 cm⁻¹ the fit can be off by tens of cm⁻¹, and can hide a weak instability. A mode can be low because its atoms are heavy, so these shares needn't show which atom is held most loosely.", "In its harmonic spectrum, by frozen waves, a mode at Γ or on the zone's boundary is too soft, beside the calculation's noise, to be sure of its frequency or that it's real.", "The remaining notes are on the crystal's structure and ground state.", "The crystal's structure is within 0.1 Å of space group R3m.", "The crystal's relaxation began in space group P3m1 with 9 atoms in the primitive cell, and didn't keep that symmetry.", "The ground state's bands, in r²SCAN+rVV10, touch or overlap only slightly, and that functional can close a real gap."]}, "run_times": {"this_property": ["Drawing of randomly displaced supercells: 5 s on 4 vCPUs (AMD EPYC).", "r²SCAN+rVV10 single point, 58 runs (spin-polarised): from 3.3 min (108 atoms, 12 k-points) to 11 min (180 atoms, 10 k-points) on 16 vCPUs (AMD EPYC), summing to 6.7 h.", "r²SCAN+rVV10 single point, 16 runs (180 atoms, spin-polarised): from 4.6 min to 19 min (both of those: 12 k-points) on 32 vCPUs, summing to 2.6 h.", "phono3py and FourPhonon, phonon Boltzmann transport with three-phonon scattering and randomly sampled four-phonon processes, after a fit of force constants to given forces (18 atoms, 405 three-phonon q-points): 16 min on 16 vCPUs (AMD EPYC).", "Together these used 196 vCPU-hours."]}}